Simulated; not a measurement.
{"formula": "IrTe6Br3", "space_group": "R-3c", "property": "relaxed structure and formation energy", "method": {"name": "r²SCAN+rVV10", "program": "our DFT code", "known_error": "On crystals of molecules or chains in our tests, it missed measured formation enthalpies by 0.07 eV per atom and volumes by 3% on average. Its competing phases and elements may have used any of our builds. Put on one zero, their energies agreed within 0.13 meV per atom in nine of ten, but about one magnetic run in fifty ended in another state."}, "notes": ["A learned potential took the relaxation's first steps, and DFT finished it. No distortion of lower symmetry was looked for, except any that an order of spins or orbitals brings, so the crystal may be unstable against one.", "The values with spin–orbit coupling rest on a further run, with no atom moved. All the others leave it out. In our tests on six compounds, our DFT code and VASP differed by 0.01 eV per atom on average in the coupling's effect on the formation energy.", "The hull is built from a list of measured and predicted phases of these elements, in the same method. Most of those were relaxed by a learned potential and then loosely by DFT, which in a few left the potential's cell as it was.", "In our tests the cohesive energies of 22 transition metals missed by 0.4 eV per atom on average, and a compound carries its elements' errors in proportion.", "The formation energy is relative to fcc Ir, trigonal Te and solid Br₂.", "Our list of phases has no other structure of this formula, so none was compared.", "In our tests on compounds of Rh, Ir, Pd, Pt or Au with oxygen or a halogen, the gap in r²SCAN+rVV10 was typically 30 to 50% narrower than HSE06's, which may itself be too wide.", "With spin–orbit coupling a gap in r²SCAN+rVV10 is usually too narrow, so it needn't be nearer the real one than the gap without."], "caution": "Some of these results are doubtful; see the notes after them.", "values": {"formation_energy_eV_per_atom": -0.319, "energy_above_hull_meV_per_atom": 0, "cohesive_energy_eV_per_atom": 3.03, "band_gap_eV": 1.28, "gap_is_direct": false, "least_direct_gap_eV": 1.42, "density_g_per_cm3": 6.42, "volume_Å3_per_atom": 30.97, "magnetic_order": "none", "formation_energy_with_spin_orbit_eV_per_atom": -0.304, "band_gap_with_spin_orbit_eV": 0.96, "least_direct_gap_with_spin_orbit_eV": 1.22, "dimensions_of_bonding": 1, "is_polar": false, "nearest_neighbours_Å": {"Ir–Te": 2.68, "Te–Br": 2.93}, "neighbours": {"Ir": "6 Te at 2.68 Å [IrTe₆ octahedron, angles 84 to 94°]", "Te": "1 Ir at 2.68 Å, 2 Te at 2.89 Å and 1 Br at 2.93 Å", "Br": "2 Te at 2.93 Å (84° apart)"}, "lowest_mixture_of_other_formulas": [{"formula": "IrTe7Br7", "space_group": "P-1", "share_of_atoms": 0.643, "formation_energy_eV_per_atom": -0.342, "structure_is_from": "the Materials Project"}, {"formula": "IrTe3", "space_group": "P2_1/c", "share_of_atoms": 0.229, "formation_energy_eV_per_atom": -0.284, "structure_is_by_analogy": true}, {"formula": "Te", "share_of_atoms": 0.129}], "energy_above_that_mixture_meV_per_atom": -34}, "structure": {"cell": {"a": 14.773, "c": 9.832}, "sites": [["Ir", "6a", 0, 0, 0.25], ["Te", "36f", 0.0746, 0.1715, 0.0951], ["Br", "18e", 0.7296, 0, 0.25]], "relaxed_in": "r²SCAN+rVV10", "before_relaxation": {"source": "a calculated one from the Materials Project", "space_group": "R-3c", "cell": {"a": 15.059, "c": 9.906}, "sites": [["Ir", "6a", 0, 0, 0.25], ["Te", "36f", 0.0749, 0.1685, 0.0952], ["Br", "18e", 0.7333, 0, 0.25]]}}, "notes_on_the_results": {"notes": ["The strongest bonds, judged by their lengths, form chains, and the shortest contact between those is Br–Br at 3.65 Å.", "The relaxed crystal is itself among the listed phases, one from the Materials Project, and the Materials Project or the COD lists a sample in its space group.", "No moments survive from a start with parallel spins.", "The band gap is indirect, from Γ to the zone-boundary point k = (0.5, 0.5, 0). The least direct gap lies at the zone-boundary point k = (0.5, 0.5, 0). Here k is in the reciprocal axes of the conventional cell.", "Its band edges weren't searched for again with spin–orbit coupling, so its gap with that may be too wide."]}, "run_times": {"relaxation_and_ground_state": ["Our DFT code, r²SCAN+rVV10 single point, 2 runs (20 atoms, 3×3×3 k-mesh): 16 s and 36 s (spin-polarised) on 4 vCPUs.", "Our DFT code, r²SCAN+rVV10 relaxation (20 atoms, 3×3×3 k-mesh, 8 steps): 45 s on 4 vCPUs (Intel Xeon 6975P-C).", "Our DFT code, r²SCAN+rVV10 relaxation (20 atoms, 4×4×4 k-mesh, 2 steps): 8 s on 16 vCPUs (AMD EPYC).", "Our DFT code, r²SCAN+rVV10 single point with band energies, 2 runs (20 atoms, 3×3×3 k-mesh): 13 s (bands at 21 k-points) and 20 s (bands at 37 k-points) on 16 vCPUs (AMD EPYC).", "Our DFT code, r²SCAN+rVV10+SOC single point with band energies (20 atoms, 3×3×3 k-mesh, bands at 7 k-points): 23 s on 16 vCPUs (AMD EPYC).", "Together these used 24 vCPU-minutes."]}}